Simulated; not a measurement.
{"formula": "Ag3CrO4F", "space_group": "P-43m", "property": "Raman spectrum", "method": {"name": "harmonic modes at Γ, from force constants, Born charges and Raman tensors by perturbation theory in r²SCAN, with Placzek's formula for a powder's areas at 532 nm and 300 K, off resonance", "program": "The DFT code, with our own scripts for the modes, their symmetries and their areas", "known_error": "In our tests on 40 insulators, half of 110 measured Raman lines were met within 1.4%, and nine in ten within 7%; the line of largest area was the one that is measured strongest in 8 of 10 crystals (whose spectra we took from memory), and no efficiency was set against a measured one."}, "notes": ["Strongest means of largest area. Widths aren't calculated, and a narrow line may stand taller.", "Only a few kinds of bond are examined in naming a mode's motion, so it may also stretch others.", "Stability away from Γ wasn't calculated.", "The remaining notes are on the crystal's structure and ground state.", "The gap in r²SCAN is typically 20 to 30% too narrow, by our tests."], "caution": "Some of these results are doubtful; see the notes after them.", "structure": {"cell": {"a": 5.033}, "sites": [["Ag", "3c", 0, 0.5, 0.5], ["Cr", "1a", 0, 0, 0], ["O", "4e", 0.1896, 0.1896, 0.1896], ["F", "1b", 0.5, 0.5, 0.5]], "relaxed_in": "r²SCAN", "starting_structure": "a calculated one, made by putting other elements into a structure from the Materials Project or the Crystallography Open Database and relaxing it with the learned potential PET-OMat"}, "values": {"lines_allowed_by_symmetry": 7, "strongest_line_cm-1": 855, "strongest_line_percent_of_area": 48, "strongest_line_efficiency_1e-9_per_cm_per_sr": 8100, "total_efficiency_1e-9_per_cm_per_sr": 17000, "lines": [{"frequency_cm-1": 67, "symmetry": "T2", "area_percent_of_strongest": 56, "kinetic_energy_and_motion": "Ag 91%"}, {"frequency_cm-1": 128, "symmetry": "T2", "area_percent_of_strongest": 6, "kinetic_energy_and_motion": "Ag 32%, O 32%, Cr 27%; shifts CrO₄ groups"}, {"frequency_cm-1": 199, "symmetry": "T2", "area_percent_of_strongest": "<1", "kinetic_energy_and_motion": "F 80%"}, {"frequency_cm-1": 354, "symmetry": "E", "area_percent_of_strongest": 35, "kinetic_energy_and_motion": "O 100%; bends CrO₄ groups"}, {"frequency_cm-1": 367, "symmetry": "T2", "area_percent_of_strongest": 8, "kinetic_energy_and_motion": "O 73%, Cr 23%; bends CrO₄ groups"}, {"frequency_cm-1": 855, "symmetry": "A1", "area_percent_of_strongest": 100, "kinetic_energy_and_motion": "O 100%; stretches Cr–O symmetrically"}, {"frequency_cm-1": 865, "symmetry": "T2", "area_percent_of_strongest": 5, "kinetic_energy_and_motion": "O 67%, Cr 33%; stretches Cr–O antisymmetrically"}], "optical_modes_by_where_symmetry_allows_them": {"Raman": "A1 + E", "Raman and infrared": "5T2", "neither Raman nor infrared": "2T1"}, "mean_electronic_permittivity": 5.5}, "ground_state": {"method": "r²SCAN", "program": "dft", "energy_above_hull_meV_per_atom": 12, "magnetic_order": "none"}, "notes_on_the_results": {"notes": ["In the vibration at 855 cm⁻¹, with the largest move of an atom taken as 0.1 Å, the first-order changes of length include +0.10 Å for Cr–O (1.65 Å long) and −0.05 Å for Ag–O (2.41 Å long).", "With a least direct gap of only 1.75 eV in r²SCAN, the Raman strengths are rough, and in our test a gap of 1.2 eV gave ZnO the wrong strongest line. They grow fast as a gap narrows, so any error in the gap shows in them, and a laser of 2.33 eV that is near the real gap, or above it, gives other strengths, by resonance.", "Polar modes are given at their transverse frequencies, with only the Raman area that is scattered within about 15 cm⁻¹ of those. Their longitudinal and oblique waves scatter at other frequencies, up to 919 cm⁻¹, and are left out of the lines, the total and the shares."]}, "run_times": {"this_property": ["r²SCAN DFPT Γ-point phonons, permittivity and Born charges with their ground state (9 atoms, 108 k-points, further k-points of its own for the field's response): 50 s on 4 vCPUs (AMD EPYC).", "r²SCAN DFPT Raman tensors and χ⁽²⁾ with their ground state (9 atoms, 5×5×5 k-mesh, further k-points of its own for the field's response): 33 s on 16 vCPUs (AMD EPYC).", "Together these used 12 vCPU-minutes."]}}